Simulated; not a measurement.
{"formula": "Li6BiP", "space_group": "R-3m", "property": "refractive index and optical absorption", "method": {"name": "r²SCAN by independent particles, moved to HSE06's gap, without excitons, local fields, phonons or spin–orbit coupling", "program": "dft", "known_error": "In our tests on 54 crystals with direct gaps over 1.2 eV, it missed the refractive index measured below the gap by 3% on average, while Abbe numbers were about a quarter too high, and absorption near the edge was often only half the measured."}, "notes": ["If p, d or f levels of Bi form a band edge, spin–orbit coupling mixes them, which can brighten a weak or forbidden transition, though not one that parity forbids, and can shrink the spread between polarisations.", "The onsets share the error of HSE06's gap. In our tests on 56 compounds of Tl, Pb or Bi, HSE06 without spin–orbit coupling missed the measured gap by 0.5 eV on average, and was usually too wide.", "Coordinates of k are in the reciprocal axes of the conventional cell.", "The remaining notes are on the crystal's structure and ground state.", "Without spin–orbit coupling, the gap in r²SCAN of a compound of Pb, Bi or Po can be far wider than the real one, as it is in PbTe and Bi₂Te₃.", "With spin–orbit coupling a gap in r²SCAN is usually too narrow, so it needn't be nearer the real one than the gap without."], "caution": "Some of these results are doubtful; see the notes after them.", "values": {"refractive_index_at_long_wavelengths": 2.93, "electronic_permittivity": 8.6, "refractive_index_at_589_nm": 3.37, "refractive_index_at_589_nm_by_polarisation": {"across c": 3.36, "along c": 3.38}, "birefringence_at_long_wavelengths": 0.013, "birefringence_at_589_nm": 0.018, "abbe_number": null, "onset_of_direct_absorption_at_1_per_μm_eV": 2.5, "onset_above_band_gap_eV": 1.45, "onset_of_direct_absorption_at_10_per_μm_eV": 2.98, "direct_absorption_at_589_nm_per_μm": 0.16, "efficiency_of_an_ideal_solar_cell_0.5_μm_thick_by_direct_absorption_percent": 5.6}, "structure": {"cell": {"a": 4.493, "c": 21.924}, "sites": [["Li", "6c", 0, 0, 0.1327], ["Li", "6c", 0, 0, 0.2562], ["Li", "6c", 0, 0, 0.3855], ["Bi", "3a", 0, 0, 0], ["P", "3b", 0, 0, 0.5]], "relaxed_in": "r²SCAN", "starting_structure": "a calculated one from the Alexandria database"}, "ground_state": {"method": "r²SCAN", "program": "dft", "energy_above_hull_meV_per_atom": 60, "magnetic_order": "none"}, "notes_on_the_results": {"notes": ["Every transition is moved up by 0.15 eV, which makes the least direct gap 1.98 eV, as in HSE06. The band gap in HSE06 is 1.04 eV, and without phonons nothing is absorbed between the two.", "The transition across r²SCAN's least direct gap, at the zone-boundary point k = (0, 0.5, 1), is forbidden or nearly so: its Kane energy 2|p|²/m is under 0.01 eV. The first transition at that point whose mean Kane energy is 1 eV or more lies 1.61 eV higher.", "Direct absorption that is under 1 per μm, but can still matter in a thick piece, begins at the least direct gap of 1.98 eV.", "Some polarisation reaches 1 per μm at 2.21 eV, and at 2.73 eV all of them do, a spread of 0.52 eV. By axis, it is first reached at 2.73 eV across c and 2.21 eV along c.", "Up to 9 eV, the mean ε₂, smoothed by 0.1 eV, has a peak of 36 at 4.1 eV.", "Light of 589 nm lies above the direct gap, so the index there is the real part of a complex one, which we haven't tested and which can change fast with the wavelength. The mean index rises by 0.4330 from 656 to 486 nm, for an Abbe number of 5.5, which doesn't count, since the crystal absorbs at or near those wavelengths.", "Sunlight (AM1.5G) offers 45.9 mA/cm² above the band gap of 1.04 eV, of which a film 500 nm thick on a mirror, with no reflection at its front, absorbs 8.5 by direct transitions. With only the radiative loss of a perfect absorber with that gap, a film's efficiency would be 5.6%. With so indirect a gap a real film also absorbs with a phonon's help, as silicon does, and could be far more efficient.", "Spin–orbit coupling, which is left out, narrows the least direct gap by 0.53 eV, and may move the onsets by as much. The absorption at 589 nm could then be much stronger. A solar cell's efficiency could be far from this one."]}, "run_times": {"this_property": ["HSE06 single point with band energies (8 atoms, 108 k-points, bands at 1 k-point): 11 s on 16 vCPUs (Intel Xeon).", "r²SCAN single point with independent-particle optics (8 atoms, 196 k-points, 46 bands, k·p interpolation between the k-points): 44 s on 4 vCPUs (Intel Xeon).", "r²SCAN single point with independent-particle optics (8 atoms, 196 k-points, 1 k-point for the optics, 13 empty bands): 12 s on 4 vCPUs (Intel Xeon).", "Together these used 6.7 vCPU-minutes."]}}